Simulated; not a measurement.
{"formula": "Ba3CaZn3", "space_group": "Cmcm", "property": "plasma frequency and Fermi velocity", "method": {"name": "r²SCAN", "program": "The DFT code and BoltzTraP2 26.3.1", "known_error": "In our tests on 28 metals, its plasma frequencies missed the measured ones by 13% in the median and were mostly too high, most of all in the magnets Fe and FeSn, at 1.7 and 2.6 times the measured."}, "notes": ["BoltzTraP2 interpolated the bands from 524 irreducible k-points. The sums over the Fermi surface are at 300 K, without spin–orbit coupling. The plasma frequency is Drude's, unscreened. All electrons are taken to have one mean free path λ, which isn't calculated. Correlations that make electrons heavier are left out."], "values": {"plasma_frequency_eV": 2.24, "rms_fermi_velocity_1e5_m_per_s": 2.7, "resistivity_times_mean_free_path_1e-16_ohm_m2": 29.3, "lowest_plasma_frequency_eV": 1.84, "highest_plasma_frequency_eV": 2.47, "resistivity_times_mean_free_path_along_best_axis_1e-16_ohm_m2": 24.0, "resistivity_times_mean_free_path_along_worst_axis_1e-16_ohm_m2": 42.1}, "structure": {"cell": {"a": 4.34, "b": 12.414, "c": 19.05}, "sites": [["Ba", "4c", 0, 0.0033, 0.25], ["Ba", "8f", 0, 0.2735, 0.6133], ["Ca", "4a", 0, 0, 0], ["Zn", "4c", 0, 0.2988, 0.25], ["Zn", "8f", 0, 0.4311, 0.1144]], "relaxed_in": "r²SCAN", "starting_structure": "a calculated one from the Alexandria database"}, "ground_state": {"method": "r²SCAN", "program": "dft", "energy_above_hull_meV_per_atom": 85, "magnetic_order": "none"}, "notes_on_the_results": {"notes": ["The plasma frequency is 2.47 eV along b, 2.36 along a and 1.84 along c, with a root mean square of 2.24. On their own k-mesh, these sums have 0.96 states per eV and atom at the Fermi level.", "The resistivity times λ is 24.0 × 10⁻¹⁶ Ω m² along b, 27.2 along a and 42.1 along c, with a harmonic mean of 29.3."]}, "run_times": {"this_property": ["r²SCAN single point with band energies, 7 runs (14 atoms, 80 k-points): from 15 s (bands at 48 k-points) to 42 s (bands at 320 k-points) on 16 vCPUs, summing to 3.5 min.", "BoltzTraP2, band interpolation and Boltzmann transport, 4 runs (14 atoms, 12 bands): from 3 s (48 irreducible k-points) to 4 s (524 irreducible k-points) on 4 vCPUs (Intel Xeon), summing to 13 s.", "Together these used 58 vCPU-minutes."]}}